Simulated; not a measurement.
{"series": "exchange with a surface group, as the crystal changes (reaction: Zn(C₂H₅)₂(g) + H* → ZnC₂H₅* + C₂H₆(g); face: (0001)-2×2 with N adatoms; cover of the other sites: H; at a surface N adatom)", "what_changes": "the crystal", "about": "These values are gathered from the members' own records, and the series may have further members that aren't given here. A pair of members is compared in the methods that have both. The methods disagree on it if two put it in opposite orders, each by more than any stated margin, and it's otherwise too close to tell if one is within that margin. Signs are counted likewise. A percentage is null where the mean size is within the margin. Agreement between methods doesn't show that they're right.", "quantities": [{"quantity": "the barrier from the lowest earlier minimum on the surface to the saddle, in eV", "methods_and_checks": ["Plane-wave PAW DFT on slabs in the DFT code, with no zero-point terms. A learned potential proposed the structures, r²SCAN+rVV10 converged them, and any other method is a single point on those. This sort of step hasn't been checked against measurements. Where 17 of our saddles' energies from the gas were set against experiments, mostly for small molecules on silicon and metals, r²SCAN+rVV10 was off by 0.38 eV on average (70% of their mean size), and too low in 16. On the same structures the error was 0.30 eV (55%) in rev-vdW-DF2, 0.28 eV (51%) in RPBE. RPBE has no dispersion term, so can put a state that dispersion binds, as it does a large adsorbed molecule, far too high. The methods' agreement is therefore also counted without it."], "members": [{"member": "GaN", "note": "Its own record lists a doubt.", "r²SCAN+rVV10": 1.46, "HSE06-D3(BJ)": 1.5, "rev-vdW-DF2": 1.45, "RPBE": 1.4, "ωB97M-V": 1.64}, {"member": "InN", "note": "Its own record lists a doubt. Its barrier is out of a deeper well, in which a ligand has passed to the surface.", "r²SCAN+rVV10": 1.69, "HSE06-D3(BJ)": 1.82, "rev-vdW-DF2": 1.59, "RPBE": 1.56}], "agreement": {"margin": 0.03, "all methods but RPBE": {"on_each_member's_sign": {"agree": 2, "disagree": 0}, "on_each_pair's_order": {"agree": 1, "disagree": 0}}, "all methods": {"on_each_member's_sign": {"agree": 2, "disagree": 0}, "on_each_pair's_order": {"agree": 1, "disagree": 0}}, "HSE06-D3(BJ) against r²SCAN+rVV10": {"on_each_member's_sign": {"agree": 2, "disagree": 0}, "on_each_pair's_order": {"agree": 1, "disagree": 0}, "mean_difference": 0.085, "mean_absolute_difference_as_percent_of_the_mean_size": 5.4, "mean_absolute_difference_in_changes_between_members_as_percent_of_their_mean_size": 39.1}, "rev-vdW-DF2 against r²SCAN+rVV10": {"on_each_member's_sign": {"agree": 2, "disagree": 0}, "on_each_pair's_order": {"agree": 1, "disagree": 0}, "mean_difference": -0.055, "mean_absolute_difference_as_percent_of_the_mean_size": 3.5, "mean_absolute_difference_in_changes_between_members_as_percent_of_their_mean_size": 39.1}, "RPBE against r²SCAN+rVV10": {"on_each_member's_sign": {"agree": 2, "disagree": 0}, "on_each_pair's_order": {"agree": 1, "disagree": 0}, "mean_difference": -0.095, "mean_absolute_difference_as_percent_of_the_mean_size": 6.0, "mean_absolute_difference_in_changes_between_members_as_percent_of_their_mean_size": 30.4}}}, {"quantity": "the largest rise on the whole way from the reactants to the products, any desorption included, in eV", "methods_and_checks": ["Plane-wave PAW DFT on slabs in the DFT code, with no zero-point terms. A learned potential proposed the structures, r²SCAN+rVV10 converged them, and any other method is a single point on those. This sort of step hasn't been checked against measurements. Where 17 of our saddles' energies from the gas were set against experiments, mostly for small molecules on silicon and metals, r²SCAN+rVV10 was off by 0.38 eV on average (70% of their mean size), and too low in 16. On the same structures the error was 0.30 eV (55%) in rev-vdW-DF2, 0.28 eV (51%) in RPBE. RPBE has no dispersion term, so can put a state that dispersion binds, as it does a large adsorbed molecule, far too high. The methods' agreement is therefore also counted without it."], "members": [{"member": "GaN", "note": "Its own record lists a doubt.", "r²SCAN+rVV10": 1.46, "HSE06-D3(BJ)": 1.5, "rev-vdW-DF2": 1.45, "RPBE": 1.94, "ωB97M-V": 1.64}, {"member": "InN", "note": "Its own record lists a doubt. Its barrier is out of a deeper well, in which a ligand has passed to the surface.", "r²SCAN+rVV10": 1.69, "HSE06-D3(BJ)": 1.82, "rev-vdW-DF2": 1.59, "RPBE": 1.56}], "agreement": {"margin": 0.03, "all methods but RPBE": {"on_each_member's_sign": {"agree": 2, "disagree": 0}, "on_each_pair's_order": {"agree": 1, "disagree": 0}}, "all methods": {"on_each_member's_sign": {"agree": 2, "disagree": 0}, "on_each_pair's_order": {"agree": 0, "disagree": 1}}, "HSE06-D3(BJ) against r²SCAN+rVV10": {"on_each_member's_sign": {"agree": 2, "disagree": 0}, "on_each_pair's_order": {"agree": 1, "disagree": 0}, "mean_difference": 0.085, "mean_absolute_difference_as_percent_of_the_mean_size": 5.4, "mean_absolute_difference_in_changes_between_members_as_percent_of_their_mean_size": 39.1}, "rev-vdW-DF2 against r²SCAN+rVV10": {"on_each_member's_sign": {"agree": 2, "disagree": 0}, "on_each_pair's_order": {"agree": 1, "disagree": 0}, "mean_difference": -0.055, "mean_absolute_difference_as_percent_of_the_mean_size": 3.5, "mean_absolute_difference_in_changes_between_members_as_percent_of_their_mean_size": 39.1}, "RPBE against r²SCAN+rVV10": {"on_each_member's_sign": {"agree": 2, "disagree": 0}, "on_each_pair's_order": {"agree": 0, "disagree": 1}, "mean_difference": 0.175, "mean_absolute_difference_as_percent_of_the_mean_size": 19.4, "mean_absolute_difference_in_changes_between_members_as_percent_of_their_mean_size": 265.2}}}, {"quantity": "the saddle's energy from the gas, in eV", "methods_and_checks": ["Plane-wave PAW DFT on slabs in the DFT code, with no zero-point terms. A learned potential proposed the structures, r²SCAN+rVV10 converged them, and any other method is a single point on those. This sort of step hasn't been checked against measurements. Where 17 of our saddles' energies from the gas were set against experiments, mostly for small molecules on silicon and metals, r²SCAN+rVV10 was off by 0.38 eV on average (70% of their mean size), and too low in 16. On the same structures the error was 0.30 eV (55%) in rev-vdW-DF2, 0.28 eV (51%) in RPBE. RPBE has no dispersion term, so can put a state that dispersion binds, as it does a large adsorbed molecule, far too high. The methods' agreement is therefore also counted without it."], "members": [{"member": "GaN", "note": "Its own record lists a doubt.", "r²SCAN+rVV10": 0.74, "HSE06-D3(BJ)": 0.68, "rev-vdW-DF2": 0.95, "RPBE": 1.94, "ωB97M-V": 0.91}, {"member": "InN", "note": "Its own record lists a doubt. Its barrier is out of a deeper well, in which a ligand has passed to the surface.", "r²SCAN+rVV10": -0.13, "HSE06-D3(BJ)": -0.21, "rev-vdW-DF2": 0.26, "RPBE": 1.4}], "agreement": {"margin": 0.03, "all methods but RPBE": {"on_each_member's_sign": {"agree": 1, "disagree": 1}, "on_each_pair's_order": {"agree": 1, "disagree": 0}}, "all methods": {"on_each_member's_sign": {"agree": 1, "disagree": 1}, "on_each_pair's_order": {"agree": 1, "disagree": 0}}, "HSE06-D3(BJ) against r²SCAN+rVV10": {"on_each_member's_sign": {"agree": 2, "disagree": 0}, "on_each_pair's_order": {"agree": 1, "disagree": 0}, "mean_difference": -0.07, "mean_absolute_difference_as_percent_of_the_mean_size": 16.1, "mean_absolute_difference_in_changes_between_members_as_percent_of_their_mean_size": 2.3}, "rev-vdW-DF2 against r²SCAN+rVV10": {"on_each_member's_sign": {"agree": 1, "disagree": 1}, "on_each_pair's_order": {"agree": 1, "disagree": 0}, "mean_difference": 0.3, "mean_absolute_difference_as_percent_of_the_mean_size": 69.0, "mean_absolute_difference_in_changes_between_members_as_percent_of_their_mean_size": 20.7}, "RPBE against r²SCAN+rVV10": {"on_each_member's_sign": {"agree": 1, "disagree": 1}, "on_each_pair's_order": {"agree": 1, "disagree": 0}, "mean_difference": 1.36, "mean_absolute_difference_as_percent_of_the_mean_size": 313.8, "mean_absolute_difference_in_changes_between_members_as_percent_of_their_mean_size": 37.9}}}, {"quantity": "the adsorption energy, in eV", "methods_and_checks": ["Plane-wave PAW DFT on slabs in the DFT code, with no zero-point terms. A learned potential proposed the structures, r²SCAN+rVV10 converged them, and any other method is a single point on those. This sort of step hasn't been checked against measurements. Where 17 of our saddles' energies from the gas were set against experiments, mostly for small molecules on silicon and metals, r²SCAN+rVV10 was off by 0.38 eV on average (70% of their mean size), and too low in 16. On the same structures the error was 0.30 eV (55%) in rev-vdW-DF2, 0.28 eV (51%) in RPBE. RPBE has no dispersion term, so can put a state that dispersion binds, as it does a large adsorbed molecule, far too high. The methods' agreement is therefore also counted without it."], "members": [{"member": "GaN", "note": "Its own record lists a doubt.", "r²SCAN+rVV10": -0.72, "HSE06-D3(BJ)": -0.82, "rev-vdW-DF2": -0.49, "RPBE": 0.54, "ωB97M-V": -0.74}, {"member": "InN", "note": "Its own record lists a doubt. Its barrier is out of a deeper well, in which a ligand has passed to the surface.", "r²SCAN+rVV10": -0.97, "HSE06-D3(BJ)": -1.04, "rev-vdW-DF2": -0.63, "RPBE": 0.46}], "agreement": {"margin": 0.03, "all methods but RPBE": {"on_each_member's_sign": {"agree": 2, "disagree": 0}, "on_each_pair's_order": {"agree": 1, "disagree": 0}}, "all methods": {"on_each_member's_sign": {"agree": 0, "disagree": 2}, "on_each_pair's_order": {"agree": 1, "disagree": 0}}, "HSE06-D3(BJ) against r²SCAN+rVV10": {"on_each_member's_sign": {"agree": 2, "disagree": 0}, "on_each_pair's_order": {"agree": 1, "disagree": 0}, "mean_difference": -0.085, "mean_absolute_difference_as_percent_of_the_mean_size": 10.1, "mean_absolute_difference_in_changes_between_members_as_percent_of_their_mean_size": 12.0}, "rev-vdW-DF2 against r²SCAN+rVV10": {"on_each_member's_sign": {"agree": 2, "disagree": 0}, "on_each_pair's_order": {"agree": 1, "disagree": 0}, "mean_difference": 0.285, "mean_absolute_difference_as_percent_of_the_mean_size": 33.7, "mean_absolute_difference_in_changes_between_members_as_percent_of_their_mean_size": 44.0}, "RPBE against r²SCAN+rVV10": {"on_each_member's_sign": {"agree": 0, "disagree": 2}, "on_each_pair's_order": {"agree": 1, "disagree": 0}, "mean_difference": 1.34, "mean_absolute_difference_as_percent_of_the_mean_size": 159.2, "mean_absolute_difference_in_changes_between_members_as_percent_of_their_mean_size": 68.0}}}, {"quantity": "the reaction energy, in eV", "methods_and_checks": ["Plane-wave PAW DFT on slabs in the DFT code, with no zero-point terms. A learned potential proposed the structures, r²SCAN+rVV10 converged them, and any other method is a single point on those. This sort of step hasn't been checked against measurements. Where 17 of our saddles' energies from the gas were set against experiments, mostly for small molecules on silicon and metals, r²SCAN+rVV10 was off by 0.38 eV on average (70% of their mean size), and too low in 16. On the same structures the error was 0.30 eV (55%) in rev-vdW-DF2, 0.28 eV (51%) in RPBE. RPBE has no dispersion term, so can put a state that dispersion binds, as it does a large adsorbed molecule, far too high. The methods' agreement is therefore also counted without it."], "members": [{"member": "GaN", "note": "Its own record lists a doubt.", "r²SCAN+rVV10": -0.95, "HSE06-D3(BJ)": -0.98, "rev-vdW-DF2": -0.87, "RPBE": -0.69, "ωB97M-V": -0.89}, {"member": "InN", "note": "Its own record lists a doubt. Its barrier is out of a deeper well, in which a ligand has passed to the surface.", "r²SCAN+rVV10": -0.98, "HSE06-D3(BJ)": -0.99, "rev-vdW-DF2": -0.9, "RPBE": -0.72}], "agreement": {"margin": 0.03, "all methods but RPBE": {"on_each_member's_sign": {"agree": 2, "disagree": 0}, "on_each_pair's_order": {"agree": 0, "disagree": 0, "too_close_to_tell": 1}}, "all methods": {"on_each_member's_sign": {"agree": 2, "disagree": 0}, "on_each_pair's_order": {"agree": 0, "disagree": 0, "too_close_to_tell": 1}}, "HSE06-D3(BJ) against r²SCAN+rVV10": {"on_each_member's_sign": {"agree": 2, "disagree": 0}, "on_each_pair's_order": {"agree": 0, "disagree": 0, "too_close_to_tell": 1}, "mean_difference": -0.02, "mean_absolute_difference_as_percent_of_the_mean_size": 2.1, "mean_absolute_difference_in_changes_between_members_as_percent_of_their_mean_size": 66.7}, "rev-vdW-DF2 against r²SCAN+rVV10": {"on_each_member's_sign": {"agree": 2, "disagree": 0}, "on_each_pair's_order": {"agree": 0, "disagree": 0, "too_close_to_tell": 1}, "mean_difference": 0.08, "mean_absolute_difference_as_percent_of_the_mean_size": 8.3, "mean_absolute_difference_in_changes_between_members_as_percent_of_their_mean_size": 0.0}, "RPBE against r²SCAN+rVV10": {"on_each_member's_sign": {"agree": 2, "disagree": 0}, "on_each_pair's_order": {"agree": 0, "disagree": 0, "too_close_to_tell": 1}, "mean_difference": 0.26, "mean_absolute_difference_as_percent_of_the_mean_size": 26.9, "mean_absolute_difference_in_changes_between_members_as_percent_of_their_mean_size": 0.0}}}]}